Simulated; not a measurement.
{"material": "amorphous SiO₂/largely crystalline HfO₂ with an oxide layer of 75% V and 25% Sr", "family": "dipole layers between amorphous silica and largely crystalline hafnia", "design": {"dopant": "V", "codopant": "Sr", "share": 25}, "added_cations_1e14_per_cm2": {"Sr": 1.81, "V": 5.44}, "method": "Learned potentials made this structure. NEP89 quenched the two films, and PET-MAD relaxed them, and then, with every mass set to 25 u, melted the middle of the stack at 5000 K, held it at 3200 K for 4.5 ps, cooled it to 1400 K in 9 ps and then to 100 K, and relaxed it. r²SCAN at 500 eV (PAW, Γ point, dipole correction) then relaxed it for up to 12 steps, towards 0.12 eV/Å. Atoms tagged 0 stayed where the potentials put them, and those tagged 2 moved as one body. The undoped stacks' and crystalline oxides' values were calculated beforehand in the DFT code, with the same PAW files. A threshold shift is the vacuum step of a blank, which is the same stack with a layer of HfO₂, less this stack's.", "check_against_measurements": "This method missed its check: for six elements, differences between mean shifts were 0.32 V off, where 0.25 was allowed and predicting no change gives 0.44. That supports a large change's direction, and not its size. The other quantities are unchecked. Measured with Sr alone, in other stacks: the most negative of five caps of unknown dose (Kirsch et al., Applied Physics Letters, 2008), whose shifts were 0.25 to 0.6 V in size (Sivasubramani et al., VLSI Symposium 2007). No measured shift was compared for V.", "limits": "There is no silicon channel, gate metal or fixed charge, and the layer was put at the interface by hand. The potentials have no explicit long-range electrostatics. PET-MAD's energies favour large dipoles more than r²SCAN's do, so it probably exaggerates differences between layers. The slab's free faces can set its gap. The melt's height is fixed by an assumed volume for each oxide, which the added thickness mostly repeats.", "note": "This is one small glass. Its step scatters from glass to glass by 0.6 to 1.2 V, depending on the layer, so only the mean of many is a prediction. A state's shares are as the DFT code divides it among the atoms, and another division would give other shares.", "zero_of_the_shifts": "The blank only adds HfO₂ to HfO₂, which should shift nothing, yet its vacuum step lies 0.26 ± 0.05 V from that of the stack with no layer, for an unknown cause. So the zero of these shifts is unsure by about that much, and those from the blank were mostly more negative than the measured ones.", "threshold_shift_of_all_cells_V": {"mean": -0.378, "standard_error": 0.071, "cells": 126, "mean_from_the_stack_with_no_layer": -0.111}, "r2SCAN": {"vacuum_step_hafnia_less_silica_eV": -1.018, "slab_gap_eV": 1.666, "highest_filled_state_shares": {"O": 0.94, "Si": 0.0, "Hf": 0.03, "V": 0.01, "Sr": 0.02}, "lowest_empty_state_shares": {"O": 0.24, "Si": 0.0, "Hf": 0.02, "V": 0.73, "Sr": 0.0}, "threshold_shift_V": -0.37, "largest_force_left_eV_per_angstrom": 0.074, "dopants": {"Sr": {"effective_coordination_number": 5.13, "oxygen_bond_angstrom": 2.529, "share_of_its_oxygens_on_Si": 0.0, "share_of_its_oxygens_on_Hf": 0.7}, "V": {"effective_coordination_number": 3.88, "oxygen_bond_angstrom": 1.729, "share_of_its_oxygens_on_Si": 0.0, "share_of_its_oxygens_on_Hf": 0.61}}, "Si_O_Si_bridges": 48, "oxygens_on_one_Si": 0, "O_O_bonds": 0}, "structure_from_the_learned_potentials": {"cell_angstrom": [10.5, 10.5, 30.0], "elements": "O O O Si O O Si Si O O O O O O Si O O Si Si O O O Si O O Si Si Si Si O O O Si Si O O O O O O O O O Si O Si O O O O O O Si Si Si O Si O Si O Si O O Si O Si Si O O O O O O O Hf O O O Hf O O O Hf O O O O Hf Hf Hf O Hf Hf Hf O Hf Hf O Hf O Hf Hf O O O Hf Hf O O O O O Hf O O O Hf O O O Hf Hf O Hf O Hf Hf O O O O O O O O O Hf O O O O O O O O O O V O O V O O O V O V O O O Sr O V O V O O O Sr", "tags": "0010101110110011100001100000111101010111100011001100110001111111000011002121222112111212221121211121112122122111121222122221211111122211222212121111111111111111111111111", "positions_angstrom": [[1.993, 1.491, 8.948], [4.124, 2.274, 7.552], [2.078, 8.825, 12.482], [9.264, 4.665, 6.027], [8.802, 9.228, 10.342], [5.684, 2.677, 5.52], [4.691, 10.097, 9.581], [3.798, 3.967, 11.256], [7.926, 1.09, 10.223], [8.797, 4.752, 7.582], [7.325, 8.258, 12.285], [0.944, 5.71, 9.723], [2.145, 7.383, 8.012], [10.11, 0.345, 8.704], [6.485, 5.287, 10.655], [9.993, 8.697, 12.608], [3.542, 3.614, 9.712], [0.971, 0.713, 7.941], [4.201, 2.12, 5.946], [4.209, 0.537, 5.584], [8.827, 8.846, 6.037], [3.807, 2.627, 12.148], [8.644, 10.457, 9.295], [0.707, 1.694, 6.658], [6.186, 9.282, 6.016], [2.077, 8.446, 6.779], [9.853, 7.606, 6.347], [4.667, 9.713, 6.404], [4.69, 1.335, 11.808], [4.659, 8.047, 12.167], [7.891, 5.099, 11.462], [6.605, 4.588, 9.2], [0.854, 7.152, 8.976], [8.978, 3.891, 11.3], [7.365, 2.613, 7.651], [5.228, 4.682, 11.456], [4.688, 10.034, 7.993], [3.415, 9.352, 10.268], [0.778, 6.552, 12.248], [0.793, 8.213, 10.225], [4.042, 0.062, 12.544], [10.065, 7.369, 7.973], [2.804, 2.816, 5.373], [7.881, 3.848, 8.569], [4.698, 1.109, 10.178], [7.739, 1.368, 11.822], [1.689, 9.894, 7.384], [1.978, 3.761, 7.65], [0.007, 4.182, 11.657], [6.217, 6.834, 10.378], [3.549, 8.567, 6.104], [7.71, 10.076, 8.04], [3.517, 9.177, 11.901], [1.094, 5.305, 11.304], [2.926, 2.761, 8.519], [8.186, 3.61, 5.354], [1.425, 3.113, 6.264], [5.981, 9.378, 10.282], [8.611, 9.174, 11.951], [8.391, 0.13, 12.631], [6.038, 8.118, 11.314], [8.532, 2.688, 12.27], [6.213, 1.558, 12.255], [0.792, 8.094, 11.857], [9.304, 6.249, 5.611], [7.235, 2.443, 6.029], [7.643, 9.903, 6.43], [7.726, 0.898, 5.738], [8.907, 3.444, 9.746], [2.582, 4.882, 11.727], [0.268, 4.088, 5.694], [0.856, 7.983, 5.795], [8.289, 4.82, 24.593], [9.407, 9.878, 19.076], [1.745, 3.067, 24.217], [1.432, 2.411, 17.785], [8.286, 1.32, 24.589], [0.273, 10.068, 22.832], [9.66, 8.317, 23.118], [4.144, 1.266, 20.977], [4.214, 6.573, 19.11], [0.271, 3.069, 22.83], [5.435, 8.371, 19.277], [2.705, 8.119, 17.129], [9.38, 4.858, 20.984], [2.996, 10.075, 22.634], [2.895, 4.279, 16.015], [1.745, 10.068, 24.22], [1.746, 6.566, 24.213], [6.996, 6.567, 24.221], [4.179, 3.058, 19.092], [2.823, 2.931, 20.549], [4.411, 8.32, 23.116], [2.723, 10.157, 20.396], [3.04, 8.32, 24.586], [8.037, 10.063, 20.536], [7.974, 6.563, 20.533], [9.399, 8.209, 20.969], [6.992, 3.067, 24.218], [1.305, 9.964, 15.873], [8.082, 3.061, 20.514], [6.606, 6.621, 16.657], [0.596, 1.318, 24.646], [6.61, 10.079, 19.113], [3.04, 4.817, 24.584], [9.659, 1.318, 23.118], [10.439, 1.218, 18.787], [5.848, 8.321, 24.646], [5.521, 3.066, 22.828], [10.274, 6.167, 15.072], [9.382, 1.338, 20.801], [5.836, 1.208, 17.252], [5.522, 1.351, 19.295], [2.998, 6.569, 22.63], [1.65, 8.463, 20.633], [5.524, 6.569, 22.831], [4.407, 1.317, 23.118], [0.598, 4.82, 24.643], [6.672, 6.619, 18.788], [8.247, 10.068, 22.635], [6.994, 10.068, 24.218], [9.657, 4.818, 23.118], [8.29, 8.318, 24.591], [5.362, 4.788, 19.337], [0.598, 8.315, 24.644], [2.845, 6.719, 20.538], [0.144, 8.216, 19.214], [4.074, 10.108, 18.889], [1.275, 4.164, 20.205], [1.604, 1.352, 20.391], [5.257, 6.1, 15.174], [8.246, 6.568, 22.635], [0.274, 6.567, 22.824], [5.847, 4.818, 24.643], [6.853, 8.259, 20.766], [0.299, 4.936, 17.492], [4.41, 4.818, 23.114], [5.845, 1.317, 24.644], [2.992, 3.063, 22.631], [3.038, 1.319, 24.594], [3.946, 4.832, 20.971], [8.243, 3.071, 22.634], [6.739, 3.077, 18.965], [5.526, 10.069, 22.825], [8.152, 5.269, 16.682], [5.497, 4.778, 17.273], [1.407, 10.038, 18.584], [2.484, 9.693, 16.975], [0.373, 3.152, 15.444], [6.702, 10.224, 15.242], [9.554, 6.459, 16.443], [5.42, 3.392, 15.016], [6.888, 1.368, 20.818], [6.809, 4.855, 20.763], [10.474, 4.897, 19.339], [9.327, 1.233, 17.216], [4.63, 4.591, 15.746], [10.412, 7.828, 17.223], [8.179, 7.628, 15.97], [3.965, 10.254, 15.957], [7.658, 2.868, 16.589], [5.733, 8.489, 17.17], [1.301, 3.664, 16.628], [9.558, 3.3, 19.042], [5.602, 10.182, 16.436], [4.137, 8.386, 20.95], [1.222, 6.392, 19.424], [9.345, 6.392, 19.053], [9.382, 9.767, 15.779]]}, "structure_after_r2SCAN": {"cell_angstrom": [10.5, 10.5, 30.0], "elements": "O O O Si O O Si Si O O O O O O Si O O Si Si O O O Si O O Si Si Si Si O O O Si Si O O O O O O O O O Si O Si O O O O O O Si Si Si O Si O Si O Si O O Si O Si Si O O O O O O O Hf O O O Hf O O O Hf O O O O Hf Hf Hf O Hf Hf Hf O Hf Hf O Hf O Hf Hf O O O Hf Hf O O O O O Hf O O O Hf O O O Hf Hf O Hf O Hf Hf O O O O O O O O O Hf O O O O O O O O O O V O O V O O O V O V O O O Sr O V O V O O O Sr", "tags": "0010101110110011100001100000111101010111100011001100110001111111000011002121222112111212221121211121112122122111121222122221211111122211222212121111111111111111111111111", "positions_angstrom": [[1.993, 1.491, 8.948], [4.124, 2.274, 7.552], [2.084, 8.757, 12.488], [9.264, 4.665, 6.027], [8.798, 9.211, 10.315], [5.684, 2.677, 5.52], [4.682, 10.074, 9.582], [3.778, 3.955, 11.256], [7.906, 1.072, 10.208], [8.797, 4.752, 7.582], [7.336, 8.203, 12.253], [0.933, 5.703, 9.71], [2.145, 7.383, 8.012], [10.11, 0.345, 8.704], [6.478, 5.249, 10.674], [9.984, 8.706, 12.583], [3.536, 3.621, 9.706], [0.971, 0.713, 7.941], [4.201, 2.12, 5.946], [4.209, 0.537, 5.584], [8.827, 8.846, 6.037], [3.738, 2.6, 12.12], [8.646, 10.452, 9.286], [0.707, 1.694, 6.658], [6.186, 9.282, 6.016], [2.077, 8.446, 6.779], [9.853, 7.606, 6.347], [4.667, 9.713, 6.404], [4.651, 1.324, 11.797], [4.662, 8.036, 12.178], [7.889, 5.061, 11.472], [6.605, 4.574, 9.208], [0.854, 7.152, 8.976], [8.979, 3.856, 11.3], [7.365, 2.613, 7.651], [5.23, 4.62, 11.466], [4.688, 10.034, 7.993], [3.412, 9.32, 10.27], [0.715, 6.526, 12.221], [0.793, 8.208, 10.225], [4.012, 0.048, 12.532], [10.065, 7.369, 7.973], [2.804, 2.816, 5.373], [7.881, 3.848, 8.569], [4.677, 1.086, 10.17], [7.701, 1.342, 11.8], [1.689, 9.894, 7.384], [1.978, 3.761, 7.65], [0.015, 4.138, 11.631], [6.185, 6.791, 10.393], [3.549, 8.567, 6.104], [7.71, 10.076, 8.04], [3.51, 9.15, 11.904], [1.079, 5.287, 11.289], [2.926, 2.761, 8.519], [8.186, 3.61, 5.354], [1.425, 3.113, 6.264], [5.974, 9.349, 10.278], [8.597, 9.142, 11.915], [8.328, 0.086, 12.609], [6.026, 8.088, 11.31], [8.526, 2.641, 12.255], [6.179, 1.57, 12.227], [0.782, 8.07, 11.855], [9.304, 6.249, 5.611], [7.235, 2.443, 6.029], [7.643, 9.903, 6.43], [7.726, 0.898, 5.738], [8.9, 3.423, 9.742], [2.579, 4.904, 11.715], [0.268, 4.088, 5.694], [0.856, 7.983, 5.795], [8.076, 4.872, 24.234], [9.213, 9.954, 18.713], [1.532, 3.119, 23.858], [1.22, 2.454, 17.366], [8.074, 1.373, 24.23], [0.061, 10.12, 22.472], [9.447, 8.369, 22.759], [3.942, 1.316, 20.622], [3.993, 6.626, 18.752], [0.059, 3.121, 22.471], [5.231, 8.422, 18.945], [2.45, 8.15, 16.747], [9.199, 4.93, 20.619], [2.784, 10.127, 22.275], [2.687, 4.339, 15.64], [1.533, 10.12, 23.86], [1.533, 6.619, 23.854], [6.784, 6.62, 23.862], [3.984, 3.111, 18.743], [2.621, 2.998, 20.194], [4.199, 8.372, 22.756], [2.529, 10.214, 20.033], [2.827, 8.372, 24.226], [7.838, 10.12, 20.175], [7.768, 6.621, 20.176], [9.2, 8.26, 20.593], [6.78, 3.119, 23.858], [1.042, 9.984, 15.454], [7.898, 3.117, 20.154], [6.369, 6.683, 16.302], [0.384, 1.371, 24.286], [6.42, 10.126, 18.749], [2.827, 4.869, 24.224], [9.447, 1.37, 22.759], [10.235, 1.302, 18.416], [5.636, 8.374, 24.286], [5.309, 3.119, 22.468], [10.018, 6.172, 14.726], [9.185, 1.386, 20.46], [5.606, 1.261, 16.908], [5.319, 1.408, 18.952], [2.785, 6.622, 22.27], [1.455, 8.521, 20.242], [5.311, 6.622, 22.472], [4.194, 1.369, 22.758], [0.386, 4.873, 24.284], [6.46, 6.674, 18.443], [8.035, 10.12, 22.275], [6.782, 10.12, 23.858], [9.445, 4.87, 22.759], [8.077, 8.37, 24.232], [5.168, 4.839, 18.991], [0.386, 8.367, 24.285], [2.633, 6.751, 20.173], [-0.058, 8.295, 18.838], [3.894, 10.151, 18.55], [1.124, 4.269, 19.858], [1.416, 1.416, 19.987], [5.06, 6.138, 14.801], [8.033, 6.62, 22.276], [0.061, 6.62, 22.464], [5.635, 4.87, 24.283], [6.648, 8.317, 20.423], [0.088, 4.968, 17.131], [4.198, 4.87, 22.754], [5.633, 1.37, 24.285], [2.78, 3.116, 22.271], [2.826, 1.372, 24.234], [3.77, 4.892, 20.618], [8.031, 3.124, 22.274], [6.549, 3.136, 18.61], [5.313, 10.121, 22.466], [7.909, 5.332, 16.354], [5.257, 4.837, 16.92], [1.205, 10.099, 18.189], [2.209, 9.72, 16.572], [0.188, 3.216, 15.016], [6.415, 10.263, 14.898], [9.303, 6.51, 16.091], [5.223, 3.421, 14.684], [6.695, 1.421, 20.456], [6.623, 4.906, 20.412], [10.283, 4.983, 18.979], [9.11, 1.317, 16.853], [4.42, 4.636, 15.383], [10.168, 7.88, 16.857], [7.935, 7.681, 15.609], [3.707, 10.307, 15.613], [7.412, 2.933, 16.244], [5.49, 8.533, 16.825], [1.083, 3.72, 16.226], [9.404, 3.338, 18.721], [5.343, 10.229, 16.114], [3.926, 8.423, 20.597], [0.993, 6.465, 19.044], [9.131, 6.431, 18.672], [9.128, 9.836, 15.45]]}, "run_times": ["melt and quench of 2 cells with the learned potential PET-MAD, 64 runs (169 atoms): 2,301 to 7,429 s each on 4 vCPUs (AMD EPYC, Intel Xeon).", "r²SCAN relaxation, 128 runs (169 atoms): 111 to 795 s each on 16 vCPUs (AMD EPYC, Intel Xeon).", "HSE06 single point, 4 runs (169 atoms): 723 to 1,147 s each on 16 vCPUs (AMD EPYC, Intel Xeon)."]}